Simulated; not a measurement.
{"formula": "GaAl2C", "space_group": "P6_3/mmc", "property": "surface energy and work function", "of": {"face": "(0 0 0 1)", "terminations": ["Al, with C at 1.04 Å beneath it as cut", "Ga, with Al at 2.27 Å beneath it as cut"]}, "method": {"name": "r²SCAN on a slab", "program": "dft", "known_error": "In our r²SCAN tests, work functions were 0.2 eV too low on average and up to 0.7 (37 faces of 16 crystals), and five elements' mean surface energies within 21% of measurement; compounds' are untested."}, "notes": ["The surface stress is rough: in our test on one face of a metal, it went from 0.8 to 1.9 N/m with the mesh and the thickness.", "The cut breaks 37.2 Ga–Al (2.87 Å) bonds per nm², for the two new faces together.", "The slab's two sides differ, so its energy and stress are their means, and any pair of numbers is in the order of the terminations.", "The slab is bare and stoichiometric. A learned potential (PET-OMat) chose its cut and starting positions, from which r²SCAN relaxed it, with its middle held. A reconstruction may have been missed, and no other thickness was tried."], "caution": "Some of these results are doubtful; see the notes after them.", "structure": {"cell": {"a": 3.053, "c": 13.224}, "sites": [["Ga", "2c", "1/3", "2/3", 0.25], ["Al", "4f", "1/3", "2/3", 0.5784], ["C", "2a", 0, 0, 0]], "relaxed_in": "r²SCAN", "starting_structure": "a calculated one from the Alexandria database", "slab": {"atoms": 8, "thickness_A": 13.2, "surface_cell": {"a": 3.05, "b": 3.05, "gamma": 120.0}}}, "values": {"mean_surface_energy_J_per_m2": 1.66, "work_function_eV": [4.64, 4.77], "mean_tensile_surface_stress_averaged_over_directions_N_per_m": 0.3, "outer_atoms_move_out_from_slab_middle_A": [{"Al": -0.12}, {"Ga": 0.05}]}, "ground_state": {"method": "r²SCAN", "program": "dft", "energy_above_hull_meV_per_atom": 80, "magnetic_order": "none"}, "notes_on_the_results": {"notes": ["The final run, on a finer mesh than the relaxation's, leaves forces of up to 0.12 eV/Å, so the moves are rough."]}, "run_times": {"this_property": ["The learned potential PET-OMat, first guess at the structure, which DFT may not use (8 atoms): 9 s on 4 vCPUs (AMD EPYC).", "The learned potential PET-OMat, screening and relaxations of candidate slabs, 3 runs (at most 112 atoms): from 27 s (1 face) to 9.4 min (13 faces) on 16 vCPUs (AMD EPYC), summing to 12 min.", "r²SCAN relaxation in a fixed cell, 2 runs (32 atoms, 36 k-points, cell with vacuum): 46 s (7 steps) and 59 s (8 steps) on 16 vCPUs (AMD EPYC).", "r²SCAN relaxation in a fixed cell (8 atoms, 144 k-points, cell with vacuum, 5 steps): 13 s on 4 vCPUs (AMD EPYC).", "r²SCAN single point, 2 runs (32 atoms, cell with vacuum): 40 s (90 k-points) and 49 s (72 k-points) on 16 vCPUs (AMD EPYC).", "r²SCAN single point, 4 runs (8 atoms): from 10 s (1,620 k-points) to 50 s (1,800 k-points) on 4 vCPUs (AMD EPYC), summing to 1.9 min.", "Together these used 4.2 vCPU-hours.", "These runs were for 3 cuts of its faces together."]}}